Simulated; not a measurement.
{"formula": "YPd7Bi2", "space_group": "I4/mmm", "property": "Bader charges", "method": {"name": "r²SCAN, with Bader's analysis of the density", "program": "our DFT code", "known_error": "In our tests on over 100 crystals, our DFT code's and VASP's mean charges of an element differed by 0.01 e in the median, and by about 0.3 e at most, in perchlorates, where our DFT code's match a calculation with all the electrons."}, "notes": ["Sites are numbered by element in the order of the structure's list, and are given only where an element's atoms differ by 0.05 e or more.", "A Bader charge is not an oxidation state: in a salt it's usually smaller, and in an alloy it also counts how the atoms share the space.", "Our own script averages the atoms' charges, and gives any maximum of the density on a bond between two like atoms of a non-metal or metalloid to those atoms.", "Electrons between the atoms, as in an electride, count as an atom's unless the density has a maximum there.", "The values leave out spin–orbit coupling."], "values": {"mean_charges_e": {"Y": 1.74, "Pd": -0.4, "Bi": 0.52}, "charges_of_unlike_sites_e": {"Pd1": -0.58, "Pd2": -0.25, "Pd3": -0.43}, "mean_basin_volumes_Å3": {"Y": 13.0, "Pd": 19.3, "Bi": 22.6}}, "structure": {"cell": {"a": 4.049, "c": 23.618}, "sites": [["Y", "2a", 0, 0, 0], ["Pd", "2b", 0, 0, 0.5], ["Pd", "4d", 0, 0.5, 0.25], ["Pd", "8g", 0, 0.5, 0.0879], ["Bi", "4e", 0, 0, 0.332]], "relaxed_in": "r²SCAN", "starting_structure": "a calculated one from the Alexandria database"}, "ground_state": {"method": "r²SCAN", "program": "our DFT code", "energy_above_hull_meV_per_atom": 52, "magnetic_order": "none"}, "run_times": {"this_property": ["Our DFT code, r²SCAN single point with Bader charges (10 atoms, 576 k-points): 27 s on 4 vCPUs (AMD EPYC)."]}}